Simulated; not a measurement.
{"subject": "ZnTe with Al on 6.25% of the Zn sites (1.1×10²¹ cm⁻³)", "series": ["Dopants on 6.25% of the Zn sites of ZnTe (1.1×10²¹ cm⁻³)", "Al on Zn in ZnTe"], "host": {"name": "ZnTe", "space_group": "F-43m", "conventional_vectors_ang": {"a": [6.081, 0.0, 0.0], "b": [0.0, 6.081, 0.0], "c": [0.0, 0.0, 6.081]}, "about": "Its lattice was relaxed beforehand in our DFT code, with r²SCAN+rVV10.", "conduction_edge_at": "Γ", "valence_edge_at": "Γ"}, "cell": {"about": "One neutral dopant in a periodic cell with the undoped lattice, so the dopants form an ordered array, all of them substitutional, with no pairs, clusters or compensating defects. It doesn't show whether so much can be dissolved, or how much of it would be active in a real sample. In particular, one neutral dopant can't form a negative DX centre by taking another's electron.", "formula": "Zn15Te16Al", "nearest_dopants_apart_ang": 10.5, "vectors_ang": [[-6.081, 6.081, 6.081], [6.081, -6.081, 6.081], [6.081, 6.081, -6.081]]}, "structure": {"method": "r²SCAN in VASP 6.6.1 (our patched build), on a k-mesh of 3×3×3, through Γ, with our own optimiser. PBEsol first relaxed 6 starts with no symmetry in a cell of 64 atoms: the dopant on its site, with its neighbours moved out or in, with a bond broken in either of two ways, and shaken. r²SCAN then relaxed the lowest few there, each with the symmetry that it nearly had, and the best once more with no symmetry and a bond stretched. The lowest, and up to three others that might be lower at this concentration, were then relaxed in this cell. A form with less symmetry is taken only if it's lower by about 0.03 eV. In r²SCAN, a dopant whose valence differs from the replaced atom's began with a moment, and unless one is given lost it, or was lower without it. A hybrid's own relaxation, which wasn't run, might trap a carrier that this leaves free.", "site": "Zn site, beside 4 Te", "point_group": "-43m", "keeps_the_site's_symmetry": true, "dopant's_move_ang": 0.0, "bonds_ang": ["Te 2.661", "Te 2.661", "Te 2.661", "Te 2.661"], "the_replaced_atom's_bonds_ang": ["Te 2.633", "Te 2.633", "Te 2.633", "Te 2.633"], "atoms_near_the_dopant_ang": ["Al 0.000 0.000 0.000", "Te 1.536 -1.536 -1.536", "Te -1.536 1.536 -1.536", "Te 1.536 1.536 1.536", "Te -1.536 -1.536 1.536"]}, "lattice_strain": {"method": "r²SCAN in VASP 6.6.1 (our patched build): the doped cell's stress, less the undoped cell's and corrected for the plane waves' cutoff and the forces left on its atoms, over the host's stiffness. This is the strain that would free the cell, to first order, averaged over the dopant's orientations. It includes the free carriers' own effect. The bands below are at the undoped lattice, and the gap's further change is the undoped host's under this strain, in r²SCAN.", "known_error": "Against measured lattices, for 17 dopants in Si, Ge, diamond, GaAs, GaSb and two oxides, the median error in the strain over the dopants' density was 0.25 Å³, or 9%, with every sign right, which passed our check. In those oxides, Nb's in SrTiO₃ was 1% too large, and Sn's in In₂O₃ 37% too small. It has no layered host. ", "mean_linear_strain_percent": 0.415, "linear_strain_over_the_dopants'_density_ang3": 3.73, "gap's_further_change_eV": -0.064}, "bands": {"method": "Each method is a self-consistent run in VASP 6.6.1 (our patched build) on the structure above, with a Gaussian smearing of 0.08 eV and no spin–orbit coupling. Our own script unfolds its orbitals by projecting them on the host's Bloch states. A doped cell's band edge is where most of the weight of the host's edge state has gone, so the dopant's own states may lie in the gap beyond it. Where the dopant splits degenerate states, an edge or valley is the mean of those that fold onto one k-point of the cell. Changes are from the same cell with no dopant, and an edge's own shift is against the mean potential at the cores of the host's atoms beyond the dopant's neighbours. A share on an atom is that of the weight within all the atoms' spheres. Carriers count as free where over half of their orbital (or 35%, if that gives a whole number of them) lies on the host's few states nearest the edge, or nearly all on its nearest dozen, and the edge itself holds some. Two filled orbitals that share one such state evenly count as one. The plane waves reach 430 eV, with the PAW files Al_GW, Te_GW and Zn_GW. The undoped host's Fermi surface for that many carriers comes from fine k-meshes of its primitive cell, in the same method, at 0 K, and gives the rigid bands' values. The unfolded band's shift and slope at 4 pairs of k-points then give the values with the dopant, and those with the same carriers in a uniform background in its place. Those points lie away from the array's Bragg planes, on HSE06's surface for the nearest of 0.5, 1, 2 or 3 carriers in the cell. An ordered array also slows an orbital just by mixing in the host's states that it folds nearby, as a random alloy wouldn't. So the slope is divided by that which the same mixture of up to 14 of the nearest would have in the rigid bands. The Fermi level and the edges keep the array's repulsion between those states, except among nearly level ones, whose mean is taken. The optical mass is ne²/ε₀ωp², with ωp unscreened, so a measured plasma edge lies lower by about √ε∞. It has no enhancement by phonons. None of these functionals has the carriers' dynamical screening, which narrows a real doped crystal's gap, and only the hybrid has part of their exchange. The absorption edge is the lowest vertical transition that the carriers don't block, whether or not it's allowed, with no excitons or band tails. The band that holds no carriers is taken to shift as its edge does. The array folds host states near the conduction edge onto each other, and the dopant's self-consistent potential mixes them. The scattering potential is the root-mean-square matrix element between those that first become nearly level, about 0.39 eV from the edge and 1.03 Å⁻¹ apart, times the cell's volume. Where a second band is nearly level at the same wavevector, the mean includes the element with it too, which may be zero by symmetry. In the Born approximation the rate of scattering between them goes as its square. It isn't a mobility, and says nothing of scattering between other states. It's left out where the dopant mixes them strongly with further levels.", "known_error": "The masses missed our check against measured plasma energies: for 10 pairs of host and dopant, HSE06's median error was 32%, and the meta-GGAs' 19 to 34%. In HSE06, Mo in In₂O₃ got no mass, and counts as a miss. P in Ge was within 1%, Sn in In₂O₃ about 10% too light, C in GaAs 45% too heavy, and Nb in SrTiO₃ 65% too light. Two labs' masses for Al in ZnO themselves differ by a factor of 1.8. The rise of the absorption edge, or of the Fermi level over the valence edge, missed our check: for 10 donors in oxides and GaN, HSE06's was always above the measured one, by a median of 0.24 eV, or 82%, and the meta-GGAs' by 0.23 to 0.29 eV. It had the right order in 39 of the 41 pairs of one lab's samples that differ by over 0.05 eV. The gap's narrowing by carriers missed our check: for Si in β-Ga₂O₃ and Zn in GaAs, HSE06 gave only about 12% of that inferred from measurements, and the meta-GGAs about 5%. In our tests on F in ZnO and Al in Si, a cutoff of 620 eV with finer grids moved the meta-GGAs' change of gap, Fermi level and mass by at most 1%. For Al in 54 atoms of Si, a finer k-mesh moved HSE06's by 3%, 1% and under 1%. The array's shape matters. For 147 dopants in two shapes of cell, scaled to one concentration, r²SCAN's change of gap differed by a median of 0.012 eV (28% of it), and for one in ten by over 0.04 eV, or more than its own size. Between two shapes of cell, for 120 donors and acceptors in r²SCAN, the dopant's effect on the Fermi level differed by a median of 0.006 eV (2% of its depth), and for one in ten by over 0.04 eV (9%). Its effect on the mass differed by under 4% of the mass for nine in ten. ", "HSE06, a screened hybrid": {"k_mesh": "2×2×2, shifted off Γ", "spin": "It was run without spin.", "outcome": "Each dopant gives 1 free electron to the host's conduction band, or 1.1×10²¹ cm⁻³.", "undoped_gap_eV": 2.283, "gap_change_eV": -0.05, "conduction_edge": {"shift_eV": -0.132, "weight_kept_percent": 96, "on_the_dopant_percent": 6.1}, "valence_edge": {"shift_eV": -0.082, "weight_kept_percent": 98, "on_the_dopant_percent": 0.3}, "next_valleys": [{"band": "conduction", "at": "L", "from_the_edge_when_undoped_eV": 0.398, "change_eV": 0.004}], "free_electrons": {"with_the_dopant": {"fermi_level_above_the_conduction_edge_eV": 0.688, "fermi_level_above_the_valence_edge_eV": 2.921, "absorption_edge's_rise_eV": 0.696, "optical_mass_in_electron_masses": 0.276, "unscreened_plasma_energy_eV": 2.36}, "undoped_in_a_uniform_background": {"gap_change_eV": -0.024, "fermi_level_above_the_conduction_edge_eV": 0.724, "absorption_edge's_rise_eV": 0.759, "optical_mass_in_electron_masses": 0.273, "unscreened_plasma_energy_eV": 2.37}, "undoped_with_rigid_bands": {"fermi_level_above_the_conduction_edge_eV": 0.731, "absorption_edge's_rise_eV": 0.79, "optical_mass_in_electron_masses": 0.275, "unscreened_plasma_energy_eV": 2.36, "states_at_the_fermi_level_per_eV_cm3": 7.1e+21}}, "band_at_the_fermi_surface": {"slope_over_the_undoped_band's": 1.0, "at_each_pair_of_k_points": [1.05, 0.99, 0.99, 0.99], "with_only_the_seven_nearest_put_down_to_the_array": 0.95, "with_the_array's_own_slowing": 0.85, "weight_kept_percent": 82, "on_the_dopant_percent": 12.0, "mostly_in_its_shell": "s", "on_the_replaced_atom_when_undoped_percent": 3.5}, "scattering_potential_for_electrons_eV_ang3": 49.0}, "r²SCAN, a meta-GGA": {"k_mesh": "6×6×6, shifted off Γ", "spin": "It was run without spin.", "outcome": "Each dopant gives 1 free electron to the host's conduction band, or 1.1×10²¹ cm⁻³.", "undoped_gap_eV": 1.86, "gap_change_eV": -0.01, "conduction_edge": {"shift_eV": -0.11, "weight_kept_percent": 97, "on_the_dopant_percent": 5.1}, "valence_edge": {"shift_eV": -0.1, "weight_kept_percent": 97, "on_the_dopant_percent": 0.2}, "next_valleys": [{"band": "conduction", "at": "L", "from_the_edge_when_undoped_eV": 0.355, "change_eV": -0.016}], "free_electrons": {"with_the_dopant": {"fermi_level_above_the_conduction_edge_eV": 0.649, "fermi_level_above_the_valence_edge_eV": 2.499, "absorption_edge's_rise_eV": 0.694, "optical_mass_in_electron_masses": 0.284, "unscreened_plasma_energy_eV": 2.32}, "undoped_in_a_uniform_background": {"gap_change_eV": -0.015, "fermi_level_above_the_conduction_edge_eV": 0.689, "absorption_edge's_rise_eV": 0.73, "optical_mass_in_electron_masses": 0.28, "unscreened_plasma_energy_eV": 2.34}, "undoped_with_rigid_bands": {"fermi_level_above_the_conduction_edge_eV": 0.693, "absorption_edge's_rise_eV": 0.748, "optical_mass_in_electron_masses": 0.282, "unscreened_plasma_energy_eV": 2.33, "states_at_the_fermi_level_per_eV_cm3": 7.2e+21}, "rigid_bands'_change_with_spin_orbit_coupling": {"fermi_level's_depth_eV": -0.004, "optical_mass_percent": 1}}, "band_at_the_fermi_surface": {"slope_over_the_undoped_band's": 0.99, "at_each_pair_of_k_points": [1.04, 0.99, 0.99, 0.99], "with_only_the_seven_nearest_put_down_to_the_array": 0.97, "with_the_array's_own_slowing": 0.92, "weight_kept_percent": 90, "on_the_dopant_percent": 9.1, "mostly_in_its_shell": "s", "on_the_replaced_atom_when_undoped_percent": 3.5}, "scattering_potential_for_electrons_eV_ang3": 32.0}, "TASK, a meta-GGA made for band gaps": {"k_mesh": "6×6×6, shifted off Γ", "spin": "It was run without spin.", "outcome": "Each dopant gives 1 free electron to the host's conduction band, or 1.1×10²¹ cm⁻³.", "undoped_gap_eV": 2.618, "gap_change_eV": 0.001, "conduction_edge": {"shift_eV": -0.106, "weight_kept_percent": 98, "on_the_dopant_percent": 4.7}, "valence_edge": {"shift_eV": -0.107, "weight_kept_percent": 97, "on_the_dopant_percent": 0.2}, "next_valleys": [{"band": "conduction", "at": "L", "from_the_edge_when_undoped_eV": 0.263, "change_eV": -0.028}], "free_electrons": {"with_the_dopant": {"fermi_level_above_the_conduction_edge_eV": 0.543, "fermi_level_above_the_valence_edge_eV": 3.162, "absorption_edge's_rise_eV": 0.604, "optical_mass_in_electron_masses": 0.303, "unscreened_plasma_energy_eV": 2.25}, "undoped_in_a_uniform_background": {"gap_change_eV": -0.04, "fermi_level_above_the_conduction_edge_eV": 0.592, "absorption_edge's_rise_eV": 0.612, "optical_mass_in_electron_masses": 0.299, "unscreened_plasma_energy_eV": 2.26}, "undoped_with_rigid_bands": {"fermi_level_above_the_conduction_edge_eV": 0.592, "absorption_edge's_rise_eV": 0.652, "optical_mass_in_electron_masses": 0.302, "unscreened_plasma_energy_eV": 2.25}}, "band_at_the_fermi_surface": {"slope_over_the_undoped_band's": 1.0, "at_each_pair_of_k_points": [1.03, 0.99, 0.99, 0.99], "with_only_the_seven_nearest_put_down_to_the_array": 0.99, "with_the_array's_own_slowing": 0.96, "weight_kept_percent": 94, "on_the_dopant_percent": 6.8, "mostly_in_its_shell": "s", "on_the_replaced_atom_when_undoped_percent": 3.3}, "scattering_potential_for_electrons_eV_ang3": 18.0}, "LAK, a meta-GGA made for gaps and bonding": {"k_mesh": "6×6×6, shifted off Γ", "spin": "It was run without spin.", "outcome": "Each dopant gives 1 free electron to the host's conduction band, or 1.1×10²¹ cm⁻³.", "undoped_gap_eV": 2.134, "gap_change_eV": -0.023, "conduction_edge": {"shift_eV": -0.117, "weight_kept_percent": 95, "on_the_dopant_percent": 6.0}, "valence_edge": {"shift_eV": -0.094, "weight_kept_percent": 97, "on_the_dopant_percent": 0.3}, "next_valleys": [{"band": "conduction", "at": "L", "from_the_edge_when_undoped_eV": 0.256, "change_eV": -0.01}], "free_electrons": {"with_the_dopant": {"fermi_level_above_the_conduction_edge_eV": 0.533, "fermi_level_above_the_valence_edge_eV": 2.644, "absorption_edge's_rise_eV": 0.556, "optical_mass_in_electron_masses": 0.291, "unscreened_plasma_energy_eV": 2.3}, "undoped_in_a_uniform_background": {"gap_change_eV": -0.01, "fermi_level_above_the_conduction_edge_eV": 0.57, "absorption_edge's_rise_eV": 0.606, "optical_mass_in_electron_masses": 0.288, "unscreened_plasma_energy_eV": 2.31}, "undoped_with_rigid_bands": {"fermi_level_above_the_conduction_edge_eV": 0.572, "absorption_edge's_rise_eV": 0.617, "optical_mass_in_electron_masses": 0.288, "unscreened_plasma_energy_eV": 2.31, "states_at_the_fermi_level_per_eV_cm3": 8.3e+21}}, "band_at_the_fermi_surface": {"slope_over_the_undoped_band's": 0.99, "at_each_pair_of_k_points": [1.02, 0.99, 0.99, 0.99], "with_only_the_seven_nearest_put_down_to_the_array": 0.97, "with_the_array's_own_slowing": 0.9, "weight_kept_percent": 88, "on_the_dopant_percent": 9.5, "mostly_in_its_shell": "s", "on_the_replaced_atom_when_undoped_percent": 3.4}, "scattering_potential_for_electrons_eV_ang3": 36.0}}, "run_times": ["PBEsol relaxation of a doped cell in VASP, 6 runs (64 atoms): 334 to 1,466 s each on 16 vCPUs (AMD EPYC, Intel Xeon).", "r²SCAN relaxation of a doped cell in VASP, 2 runs (64 atoms): 1,319 to 10,041 s each on 32 vCPUs (AMD EPYC, Intel Xeon).", "r²SCAN relaxation of a doped cell in VASP (32 atoms): 566 s on 16 vCPUs (Intel Xeon).", "r²SCAN bands of the doped cell in VASP (32 atoms): 591 s on 32 vCPUs (AMD EPYC).", "r²SCAN stress of the doped cell in VASP (32 atoms): 838 s on 16 vCPUs (AMD EPYC).", "r²SCAN stress of the undoped cell in VASP (32 atoms): 953 s on 16 vCPUs (AMD EPYC).", "r²SCAN bands of the undoped cell in VASP (32 atoms): 314 s on 32 vCPUs (AMD EPYC).", "r²SCAN bands of the undoped cell with carriers in a uniform background in VASP (32 atoms): 436 s on 32 vCPUs (AMD EPYC).", "TASK bands of the doped cell in VASP (32 atoms): 508 s on 32 vCPUs (AMD EPYC).", "TASK bands of the undoped cell in VASP (32 atoms): 491 s on 32 vCPUs (AMD EPYC).", "TASK bands of the undoped cell with carriers in a uniform background in VASP (32 atoms): 398 s on 32 vCPUs (Intel Xeon).", "LAK bands of the doped cell in VASP (32 atoms): 578 s on 32 vCPUs (AMD EPYC).", "LAK bands of the undoped cell in VASP (32 atoms): 582 s on 32 vCPUs (AMD EPYC).", "LAK bands of the undoped cell with carriers in a uniform background in VASP (32 atoms): 332 s on 32 vCPUs (Intel Xeon).", "HSE06 bands of the doped cell in VASP (32 atoms): 1,907 s on 32 vCPUs (AMD EPYC).", "HSE06 bands of the undoped cell in VASP (32 atoms): 1,168 s on 32 vCPUs (AMD EPYC).", "HSE06 bands of the undoped cell with carriers in a uniform background in VASP (32 atoms): 1,867 s on 32 vCPUs (Intel Xeon)."]}